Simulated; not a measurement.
{"formula": "Ba4La2Cu6O13", "space_group": "Fmmm", "property": "altermagnetism and spin splitting", "method": {"name": "r²SCAN+U (U = 3 eV on Cu)", "program": "dft", "known_error": "Its classing of a given order agreed with a second analysis for all 137 antiferromagnets in our tests, so it is as sure as the calculated order and structure."}, "notes": ["The remaining notes are on the crystal's structure and ground state.", "In our tests on ten oxides and oxychlorides of divalent Cu, the gap in r²SCAN with a U missed measured ones by 0.4 eV on average, and was from 1.0 too narrow to 0.4 too wide.", "r²SCAN+U can choose the wrong magnetic order, or give one to a crystal that really has none."], "values": {"is_altermagnet": false, "largest_spin_moment_within_a_sphere_μB": 0.59, "best_other_order_less_best_altermagnet_meV_per_magnetic_atom": -15}, "structure": {"cell": {"a": 7.794, "b": 7.945, "c": 23.758}, "sites": [["Ba", "16n", 0.2427, 0, 0.0941], ["La", "8d", 0.25, 0, 0.25], ["Cu", "8h", 0, 0.2366, 0], ["Cu", "16m", 0, 0.2482, 0.3258], ["O", "4a", 0, 0, 0], ["O", "8i", 0, 0, 0.182], ["O", "8i", 0, 0, 0.3151], ["O", "16j", 0.25, 0.25, 0.1838], ["O", "16m", 0, 0.2259, 0.4245]], "relaxed_in": "r²SCAN+U (U = 3 eV on Cu)", "starting_structure": "a calculated one from the Materials Project"}, "ground_state": {"method": "r²SCAN+U", "program": "dft", "energy_above_hull_meV_per_atom": 0, "magnetic_order": "antiferromagnetic"}, "notes_on_the_results": {"notes": ["In the calculated order, spins are opposed in all of the Cu2–Cu2 pairs at 3.60 Å and in all of the Cu1–Cu1 pairs at 3.76 Å. An element's sites are numbered as they come in the structure. The real crystal's pattern can be another.", "It isn't an altermagnet, since an inversion takes one spin's atoms to the other's, which makes the two spins' bands the same at every k-point. Of the orders that were searched, the best altermagnet lies 15 meV per Cu higher. That compares the best order of each sort on the structure and k-points of the search's rougher runs, and so leaves out what each gains by relaxing."]}}